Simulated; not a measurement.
{"material": "Ag(001) on RuO₂(110) (rutile structure)", "family": "metal films on metallic oxides", "design": {"metal": "Ag(001)", "substrate": "RuO2(110)"}, "interface": "Ag(001) on RuO₂(110) (rutile structure)", "metal_structure": "fcc", "model": "A clean film on a clean face, at 0 K. It is strained to a common cell with at least six of its atoms to a layer, and never to a smaller one or a multiple of that, even where the two lattices match, so it usually meets the face at many different sites. The work of adhesion is the work to part them, or twice the metal's surface energy if that is less. The contact angle follows from it by the Young–Dupré equation.", "method": "r²SCAN+rVV10 with PAW at 450 eV, in the DFT code. The learned potential PET-MAD searched for the face's reconstruction and the film's placing, and DFT relaxed the lowest that it found, with the ceramic's lower half held and the film's outer layers rigid. There is no dipole correction. Each material's crystal and surface energy, and an insulator's band edges, were calculated once beforehand, and aren't among this design's timed runs.", "check_against_measurements": {"summary": "No measurement of wetting was found for these crystals, so the values are unchecked. On insulating oxides and halides, the same method's changes were 0.73 J/m² off, against 0.84 for predicting none.", "properties": {}}, "caution": "Some of these results are doubtful; see the notes after them.", "work_of_adhesion_J_per_m2": 1.5, "work_to_part_J_per_m2": 1.5, "work_to_part_before_sides_relax_J_per_m2": 1.75, "work_to_part_by_PET_MAD_J_per_m2": 1.06, "given_back_as_sides_relax_J_per_m2": {"film": 0.05, "ceramic": 0.2}, "contact_angle_degrees": 81, "metal_surface_energy_J_per_m2": 1.29, "ceramic_surface_energy_mean_of_both_faces_J_per_m2": 1.71, "first_layer_above_highest_ceramic_atom_angstrom": 1.63, "first_layer_to_nearest_ceramic_atom": {"Ag–O": {"least_angstrom": 2.13, "mean_angstrom": 2.54, "film_atoms": 9, "film_atoms_near_the_least": 6, "near_means_within_angstrom": 0.35}, "Ag–Ru": {"least_angstrom": 2.92, "mean_angstrom": 3.19, "film_atoms": 9, "film_atoms_near_the_least": 7, "near_means_within_angstrom": 0.35}}, "in_the_top_angstrom_of_a_cell_of_the_bare_face": "1 O", "area_angstrom2": 78.4, "film_principal_strains": [0.0334, 0.0155], "angle_as_laid_between_film_shortest_in_plane_bond_and_face_shortest_repeat_degrees": 45.5, "k_mesh": [3, 3, 1], "crystals": ["RuO₂ is indexed in P42/mnm, with a = 4.467 Å, c = 3.104 Å, as DFT relaxed it. It started from the Crystallography Open Database's entry 9007541, which PET-MAD relaxed first."], "structure_relaxed_by_PET_MAD": {"cell_angstrom": [[-6.317, 6.208, 0.0], [-6.317, -6.208, 0.0], [0.0, 0.0, 27.507]], "elements": ["O", "O", "O", "O", "Ru", "Ru", "Ru", "Ru", "Ru", "Ru", "Ru", "Ru", "O", "O", "O", "O", "O", "O", "O", "O", "O", "O", "O", "O", "O", "O", "O", "O", "Ru", "Ru", "Ru", "Ru", "Ru", "Ru", "Ru", "Ru", "O", "O", "O", "O", "O", "O", "O", "O", "O", "O", "O", "O", "O", "O", "O", "O", "Ru", "Ru", "Ru", "Ru", "Ru", "Ru", "Ru", "Ru", "O", "O", "O", "O", "O", "O", "O", "O", "O", "O", "O", "O", "Ag", "Ag", "Ag", "Ag", "Ag", "Ag", "Ag", "Ag", "Ag", "Ag", "Ag", "Ag", "Ag", "Ag", "Ag", "Ag", "Ag", "Ag", "Ag", "Ag", "Ag", "Ag", "Ag", "Ag", "Ag", "Ag", "Ag", "Ag", "Ag", "Ag", "Ag", "Ag", "Ag", "Ag", "Ag", "Ag"], "positions_angstrom": [[-3.16, 3.102, 5.5], [-3.16, -0.001, 5.5], [-9.477, -0.001, 5.5], [-9.477, 3.102, 5.5], [-6.318, -3.105, 6.749], [-6.318, 6.206, 6.749], [-6.318, -0.002, 6.749], [-6.318, 3.102, 6.749], [-9.477, -1.553, 6.582], [-3.16, 1.551, 6.582], [-9.477, 1.551, 6.582], [-3.16, -1.553, 6.582], [-5.114, 4.654, 6.62], [-5.114, 1.55, 6.62], [-5.114, -4.657, 6.62], [-5.114, -1.553, 6.62], [-7.522, -1.554, 6.62], [-7.522, -4.658, 6.62], [-7.522, 1.55, 6.62], [-7.522, 4.654, 6.62], [-3.159, 3.103, 7.896], [-3.159, -0.001, 7.896], [-9.477, -0.001, 7.896], [-3.159, -3.104, 7.896], [-6.317, -3.104, 8.608], [-0.0, -0.0, 8.608], [-6.317, -0.0, 8.608], [-6.317, 3.104, 8.608], [-3.159, 3.104, 9.824], [-3.159, -0.0, 9.824], [-9.476, -0.0, 9.824], [-3.159, -3.104, 9.824], [-6.317, -1.552, 9.824], [-6.317, -4.656, 9.824], [-6.317, 1.552, 9.824], [-6.317, 4.656, 9.824], [-8.246, -1.552, 9.824], [-1.929, 1.552, 9.824], [-8.246, 1.552, 9.824], [-1.929, -1.552, 9.824], [-10.705, -1.552, 9.824], [-4.388, 1.552, 9.824], [-10.705, 1.552, 9.824], [-4.388, -1.552, 9.824], [-6.32, -3.101, 11.059], [-0.004, -0.0, 11.06], [-6.319, -0.0, 11.055], [-6.32, 3.101, 11.058], [-3.148, 3.101, 11.767], [-3.147, -0.003, 11.771], [-9.466, -0.003, 11.767], [-3.148, -3.107, 11.767], [-6.309, -3.117, 12.962], [0.005, -0.005, 12.97], [-6.31, -0.005, 12.945], [-6.31, 3.108, 12.96], [-9.464, -1.556, 12.998], [-3.163, 1.55, 12.999], [-9.464, 1.548, 12.997], [-3.162, -1.557, 13.0], [-5.096, 4.655, 13.04], [-5.098, 1.552, 13.022], [-5.096, -4.662, 13.041], [-5.098, -1.558, 13.024], [-7.527, -1.559, 13.044], [-7.531, -4.66, 13.058], [-7.527, 1.551, 13.043], [-7.531, 4.653, 13.057], [-3.184, 3.104, 14.272], [-3.172, -0.002, 14.241], [-9.492, -0.003, 14.22], [-9.498, 3.095, 14.27], [-14.723, 2.025, 15.951], [-12.769, 4.12, 15.888], [-17.106, -0.022, 15.987], [-12.723, -0.019, 15.951], [-10.767, 2.077, 15.906], [-14.718, -2.07, 15.956], [-17.081, 4.094, 15.913], [-14.734, 6.189, 16.07], [-19.08, 2.049, 15.891], [-16.946, 2.047, 17.927], [-14.871, 4.096, 17.944], [-12.737, 6.184, 17.963], [-14.857, -0.023, 17.931], [-12.734, 2.053, 17.94], [-10.63, 4.115, 17.925], [-12.732, -2.097, 17.942], [-10.634, -0.021, 17.921], [-8.555, 2.068, 17.945], [-14.852, 2.046, 19.969], [-12.746, 4.115, 19.969], [-16.958, -0.024, 19.969], [-12.746, -0.024, 19.969], [-10.64, 2.046, 19.969], [-14.852, -2.093, 19.969], [-16.958, 4.115, 19.969], [-14.852, 6.184, 19.969], [-19.063, 2.046, 19.969], [-16.958, 2.046, 22.007], [-14.852, 4.115, 22.007], [-12.746, 6.184, 22.007], [-14.852, -0.024, 22.007], [-12.746, 2.046, 22.007], [-10.64, 4.115, 22.007], [-12.746, -2.093, 22.007], [-10.64, -0.024, 22.007], [-8.535, 2.046, 22.007]]}, "structure_relaxed_by_DFT": {"cell_angstrom": [[-6.317, 6.208, 0.0], [-6.317, -6.208, 0.0], [0.0, 0.0, 27.507]], "elements": ["O", "O", "O", "O", "Ru", "Ru", "Ru", "Ru", "Ru", "Ru", "Ru", "Ru", "O", "O", "O", "O", "O", "O", "O", "O", "O", "O", "O", "O", "O", "O", "O", "O", "Ru", "Ru", "Ru", "Ru", "Ru", "Ru", "Ru", "Ru", "O", "O", "O", "O", "O", "O", "O", "O", "O", "O", "O", "O", "O", "O", "O", "O", "Ru", "Ru", "Ru", "Ru", "Ru", "Ru", "Ru", "Ru", "O", "O", "O", "O", "O", "O", "O", "O", "O", "O", "O", "O", "Ag", "Ag", "Ag", "Ag", "Ag", "Ag", "Ag", "Ag", "Ag", "Ag", "Ag", "Ag", "Ag", "Ag", "Ag", "Ag", "Ag", "Ag", "Ag", "Ag", "Ag", "Ag", "Ag", "Ag", "Ag", "Ag", "Ag", "Ag", "Ag", "Ag", "Ag", "Ag", "Ag", "Ag", "Ag", "Ag"], "positions_angstrom": [[-3.16, 3.102, 5.5], [-3.16, -0.001, 5.5], [-9.477, -0.001, 5.5], [-9.477, 3.102, 5.5], [-6.318, -3.105, 6.749], [-6.318, 6.206, 6.749], [-6.318, -0.002, 6.749], [-6.318, 3.102, 6.749], [-9.477, -1.553, 6.582], [-3.16, 1.551, 6.582], [-9.477, 1.551, 6.582], [-3.16, -1.553, 6.582], [-5.114, 4.654, 6.62], [-5.114, 1.55, 6.62], [-5.114, -4.657, 6.62], [-5.114, -1.553, 6.62], [-7.522, -1.554, 6.62], [-7.522, -4.658, 6.62], [-7.522, 1.55, 6.62], [-7.522, 4.654, 6.62], [-3.159, 3.103, 7.896], [-3.159, -0.001, 7.896], [-9.477, -0.001, 7.896], [-3.159, -3.104, 7.896], [-6.317, -3.104, 8.608], [-0.0, -0.0, 8.608], [-6.317, -0.0, 8.608], [-6.317, 3.104, 8.608], [-3.159, 3.104, 9.824], [-3.159, 0.0, 9.824], [-9.476, 0.0, 9.824], [-3.159, -3.104, 9.824], [-6.317, -1.552, 9.824], [-6.317, -4.656, 9.824], [-6.317, 1.552, 9.824], [-6.317, 4.656, 9.824], [-8.246, -1.552, 9.824], [-1.929, 1.552, 9.824], [-8.246, 1.552, 9.824], [-1.929, -1.552, 9.824], [-10.705, -1.552, 9.824], [-4.388, 1.552, 9.824], [-10.705, 1.552, 9.824], [-4.388, -1.552, 9.824], [-6.321, -3.099, 11.052], [-0.005, -0.0, 11.046], [-6.32, 0.0, 11.056], [-6.321, 3.099, 11.053], [-3.157, 3.102, 11.741], [-3.154, -0.002, 11.748], [-9.477, -0.002, 11.744], [-3.158, -3.104, 11.741], [-6.321, -3.112, 12.958], [-0.004, -0.001, 12.952], [-6.321, -0.001, 12.952], [-6.321, 3.11, 12.958], [-9.476, -1.555, 12.974], [-3.171, 1.551, 12.977], [-9.475, 1.551, 12.973], [-3.171, -1.554, 12.978], [-5.101, 4.656, 13.017], [-5.099, 1.554, 13.015], [-5.102, -4.658, 13.016], [-5.099, -1.556, 13.015], [-7.546, -1.556, 13.036], [-7.545, -4.657, 13.035], [-7.546, 1.554, 13.036], [-7.545, 4.655, 13.035], [-3.187, 3.107, 14.232], [-3.163, -0.001, 14.202], [-9.518, -0.001, 14.18], [-9.507, 3.095, 14.232], [-14.694, 2.048, 15.88], [-12.742, 4.116, 15.801], [-17.11, -0.023, 15.914], [-12.732, -0.022, 15.871], [-10.784, 2.067, 15.829], [-14.688, -2.094, 15.883], [-17.103, 4.097, 15.835], [-14.684, 6.185, 15.976], [-19.058, 2.047, 15.801], [-16.934, 2.054, 17.822], [-14.866, 4.101, 17.836], [-12.725, 6.184, 17.867], [-14.865, -0.022, 17.823], [-12.728, 2.052, 17.844], [-10.616, 4.108, 17.821], [-12.727, -2.095, 17.846], [-10.614, -0.021, 17.807], [-8.548, 2.062, 17.836], [-14.845, 2.048, 19.819], [-12.739, 4.117, 19.819], [-16.951, -0.021, 19.819], [-12.739, -0.021, 19.819], [-10.633, 2.048, 19.819], [-14.845, -2.09, 19.819], [-16.951, 4.117, 19.819], [-14.845, 6.186, 19.819], [-19.056, 2.048, 19.819], [-16.951, 2.048, 21.857], [-14.845, 4.117, 21.857], [-12.739, 6.186, 21.857], [-14.845, -0.021, 21.857], [-12.739, 2.048, 21.857], [-10.633, 4.117, 21.857], [-12.739, -2.09, 21.857], [-10.633, -0.021, 21.857], [-8.528, 2.048, 21.857]]}, "notes_on_the_results": {"known_limit": "There is no Hubbard U, and no spin unless the metal is a magnet, so the oxide's metal ions at the cut face may be poorly described. "}, "run_times": ["search of a film's placings with PET-MAD (108 atoms): 53 s on 16 vCPUs (AMD EPYC).", "r²SCAN+rVV10 relaxation of a slab, 5 runs (36 to 108 atoms): 67 to 190 s each on 16 vCPUs (AMD EPYC, Intel Xeon)."]}